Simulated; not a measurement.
{"formula": "La4CoZn3", "space_group": "P4/mmm", "property": "orbital make-up of the electronic states", "method": {"name": "r²SCAN, with Löwdin's projections of the states", "program": "our DFT code", "known_error": "In our tests on 61 crystals, our DFT code and VASP agreed within 0.05 eV on a centre and 1 point on a share nine times in ten, but another choice of orbitals often changes a share by 10 to 60% of itself, and typically moves a centre by 0.1 eV, or by 0.3 for an early metal's d and 0.7 for a metal's p."}, "notes": ["Our DFT code projects the states on free atoms' orbitals, made orthogonal by Löwdin's method, and our own script averages over energy, so counts and shares are approximate.", "A shell's centre is the mean energy of the middle 80% of its filled states, over all its element's atoms, and its marks are the means around their 10% and 90% points. Its count includes its share of the bonds, so a formally empty shell has one too.", "In our tests against measurement (in arXiv:1505.05245 and arXiv:2007.11150), r²SCAN put the d states of Zn and Cd 1.6 to 3.2 eV too high.", "Energies are from the Fermi level, and states are counted down to −12 eV, or −17 for La 5d and Zn 3d. A shell may have gaps between its marks, so its centre is a mean and needn't be a level. Weight in a distant band can pull a mark far out, and the centre too.", "Densities of states are of both spins, and are converged to about 5%, except beside narrow peaks and in dips. Those at the Fermi level are averaged over about 0.1 eV, so beside a steep edge they take in its tail.", "The rest of the states lies in shells that aren't named, such as most elements' outer s, or in no orbital, as between the atoms. Most metals' empty p shells aren't projected on, so their neighbours' counts and shares take in part of that weight.", "The d shell of La is wide enough to take in part of the neighbours' states, so its weight in the filled states and at the Fermi level can be too high.", "The f shell of La is empty in the free atom, so its count is mixed in from other states, and its weight in the filled states and at the Fermi level depends much on the projection.", "The remaining notes are on the crystal's structure and ground state.", "r²SCAN puts the magnetic metals Cr, Fe and Co too low in energy beside many of their compounds, so one that has been made can seem unstable, most of all where that element is among its competing phases.", "r²SCAN can give a metal moments that are too large, or that the real one lacks, and can choose the wrong order."], "structure": {"cell": {"a": 3.695, "c": 15.022}, "sites": [["La", "2g", 0, 0, 0.115], ["La", "2g", 0, 0, 0.3732], ["Co", "1c", 0.5, 0.5, 0], ["Zn", "1d", 0.5, 0.5, 0.5], ["Zn", "2h", 0.5, 0.5, 0.2455]], "relaxed_in": "r²SCAN", "starting_structure": "a calculated one from the Alexandria database"}, "values": {"filled_shells": {"La 5d": {"electrons_per_atom": 2.6, "centre_eV": -1.62, "lower_mark_eV": -4.2, "upper_mark_eV": -0.2}, "La 4f": {"electrons_per_atom": 0.2, "centre_eV": -0.98, "lower_mark_eV": -3.4, "upper_mark_eV": -0.2}, "Co 3d": {"electrons_per_atom": 7.7, "centre_eV": -1.91, "lower_mark_eV": -3.0, "upper_mark_eV": -0.9}, "Zn 3d": {"electrons_per_atom": 9.9, "centre_eV": -7.18, "lower_mark_eV": -7.3, "upper_mark_eV": -7.1}}, "states_at_the_fermi_level_per_eV_per_atom": 0.8, "mean_states_per_eV_per_atom_in_ranges_from_the_fermi_level": {"−1.5 to 0 eV": 0.99, "−0.3 to 0 eV": 0.89, "0 to 0.3 eV": 0.82, "0 to 1.5 eV": 0.94}, "shares_at_the_fermi_level_percent": {"La 5d": 69, "La 4f": 7, "Co 3d": 4, "Zn 3d": 1, "the rest": 19}, "states_at_the_fermi_level_per_eV_per_atom_of_its_element": {"La 5d": 1.11, "La 4f": 0.11, "Co 3d": 0.26, "Zn 3d": 0.018}}, "ground_state": {"method": "r²SCAN", "program": "our DFT code", "energy_above_hull_meV_per_atom": 34, "magnetic_order": "ferromagnetic"}, "notes_on_the_results": {"notes": ["Within 1.5 eV of the Fermi level the density of states, per eV and atom and averaged over about 0.1 eV, is highest (1.79) at +1.40 eV. Within 1.5 eV of the Fermi level it is lowest (0.52) at +0.75 eV."]}, "run_times": {"this_property": ["Our DFT code, r²SCAN single point with density of states, 2 runs (8 atoms, 1,620-point k-mesh for the density of states, spin-polarised): 91 s (900 k-points) and 3.6 min (300 k-points) on 16 vCPUs (AMD EPYC)."]}}